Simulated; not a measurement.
{"formula": "SrBi", "space_group": "C2/m", "property": "plasma frequency and Fermi velocity", "method": {"name": "r²SCAN+rVV10", "program": "The DFT code and BoltzTraP2 26.3.1", "known_error": "In our tests on 28 metals, its plasma frequencies missed the measured ones by 13% in the median and were mostly too high, most of all in the magnets Fe and FeSn, at 1.7 and 2.6 times the measured."}, "notes": ["BoltzTraP2 interpolated the bands from 440 irreducible k-points. The sums over the Fermi surface are at 300 K, without spin–orbit coupling. The plasma frequency is Drude's, unscreened. All electrons are taken to have one mean free path λ, which isn't calculated. Correlations that make electrons heavier are left out."], "values": {"plasma_frequency_eV": 2.04, "rms_fermi_velocity_1e5_m_per_s": 5.31, "resistivity_times_mean_free_path_1e-16_ohm_m2": 67.2, "lowest_plasma_frequency_eV": 1.14, "highest_plasma_frequency_eV": 2.53, "resistivity_times_mean_free_path_along_best_axis_1e-16_ohm_m2": 45.6, "resistivity_times_mean_free_path_along_worst_axis_1e-16_ohm_m2": 161}, "structure": {"cell": {"a": 12.637, "b": 4.693, "c": 5.068, "beta": 103.38}, "sites": [["Sr", "4i", 0.125, 0, 0.268], ["Bi", "4i", 0.3967, 0, 0.2629]], "relaxed_in": "r²SCAN+rVV10", "starting_structure": "a calculated one from the Alexandria database"}, "ground_state": {"method": "r²SCAN+rVV10", "program": "dft", "energy_above_hull_meV_per_atom": 75, "magnetic_order": "none"}, "notes_on_the_results": {"notes": ["The plasma frequency is 2.53 eV at 29° from [101], 2.20 along b and 1.14 at 18° from [10−1], with a root mean square of 2.04. On their own k-mesh, these sums have 0.21 states per eV and atom at the Fermi level.", "The resistivity times λ is 45.6 × 10⁻¹⁶ Ω m² at 31° from [101], 60.5 along b and 161 at 17° from [10−1], with a harmonic mean of 67.2.", "The remaining notes are on the crystal's structure and ground state.", "Another structure of this formula, one built by analogy with a form of SrAs, in space group P-62m, lies 68 meV per atom below the crystal."]}, "run_times": {"this_property": ["r²SCAN+rVV10 single point with band energies, 3 runs (4 atoms, 360 k-points): from 11 s (bands at 440 k-points) to 15 s (bands at 320 k-points) on 16 vCPUs (Intel Xeon), summing to 40 s.", "BoltzTraP2, band interpolation and Boltzmann transport, 2 runs (4 atoms, 2 bands): 4 s (152 irreducible k-points) and 4 s (440 irreducible k-points) on 4 vCPUs (AMD EPYC).", "Together these used 11 vCPU-minutes."]}}